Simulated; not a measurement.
{"formula": "Ca4SbAs2", "space_group": "I-42d", "property": "plasma frequency and Fermi velocity", "method": {"name": "r²SCAN+rVV10", "program": "The DFT code and BoltzTraP2 26.3.1", "known_error": "In our tests on 28 metals, its plasma frequencies missed the measured ones by 13% in the median and were mostly too high, most of all in the magnets Fe and FeSn, at 1.7 and 2.6 times the measured."}, "notes": ["BoltzTraP2 interpolated the bands from 60 irreducible k-points. The sums over the Fermi surface are at 300 K, without spin–orbit coupling. The plasma frequency is Drude's, unscreened. All electrons are taken to have one mean free path λ, which isn't calculated. Correlations that make electrons heavier are left out."], "values": {"plasma_frequency_eV": 1.95, "rms_fermi_velocity_1e5_m_per_s": 2.25, "resistivity_times_mean_free_path_1e-16_ohm_m2": 33.4, "lowest_plasma_frequency_eV": 1.94, "highest_plasma_frequency_eV": 1.96, "resistivity_times_mean_free_path_along_best_axis_1e-16_ohm_m2": 33.3, "resistivity_times_mean_free_path_along_worst_axis_1e-16_ohm_m2": 33.8}, "structure": {"cell": {"a": 9.116, "c": 8.986}, "sites": [["Ca", "16e", 0.0734, 0.1732, 0.3113], ["Sb", "4a", 0, 0, 0], ["As", "8d", 0.3726, 0.25, 0.125]], "relaxed_in": "r²SCAN+rVV10", "starting_structure": "a calculated one from the Alexandria database"}, "ground_state": {"method": "r²SCAN+rVV10", "program": "dft", "energy_above_hull_meV_per_atom": 57, "magnetic_order": "none"}, "notes_on_the_results": {"notes": ["The plasma frequency is 1.96 eV in the ab plane and 1.94 along c, with a root mean square of 1.95. On their own k-mesh, these sums have 0.77 states per eV and atom at the Fermi level.", "The resistivity times λ is 33.3 × 10⁻¹⁶ Ω m² in the ab plane and 33.8 along c, with a harmonic mean of 33.4."]}, "run_times": {"this_property": ["r²SCAN+rVV10 single point with band energies, 3 runs (14 atoms, 5×5×5 k-mesh): from 11 s (bands at 60 k-points) to 38 s (bands at 320 k-points) on 16 vCPUs (AMD EPYC), summing to 63 s.", "BoltzTraP2, band interpolation and Boltzmann transport, 2 runs (14 atoms, 6 bands): 3 s (27 irreducible k-points) and 3 s (60 irreducible k-points) on 4 vCPUs (Intel Xeon).", "Together these used 17 vCPU-minutes."]}}